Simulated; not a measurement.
{"material": "amorphous Sr₀.₇Si₀.₃O₁.₃ on 4H-SiC", "family": "amorphous insulators on GaN and silicon carbide", "design": {"channel": "4H-SiC", "host": "Sr", "guest": "Si", "share": 0.3, "nitrogen": 0}, "what": "one periodic stack of amorphous Sr₀.₇Si₀.₃O₁.₃ and 4H-SiC(0001), with two interfaces", "formula": "Sr30C120H24O68Si133", "method": "Quenched from the melt with the learned potential PET-MAD, and partly relaxed in r²SCAN with the channel's inner planes held. The barriers use this stack's line-up, HSE06 edges for the channel, and dielectric-dependent PBE0 edges for the vibrating glass. The channel is two mirrored halves, whose backs are capped with hydrogen and face each other across a gap.", "check_against_measurements": {"summary": "Barriers for holes were compared with 18 photoemission values from three groups, mostly of simple oxides on GaN. A change of insulator within one group's values was 0.63 eV off, against 1.03 eV for predicting no change, but among the metal oxides alone it was hardly better than predicting no change. Barriers for electrons failed the same check (1.6 eV off, no better than no change), and oxynitrides, the interface's own dipole and the other properties are unchecked.", "properties": {"barrier for holes": {"bar": "missed, with an error in a change of 0.63 eV, where 0.5 was allowed and predicting no change gives 1.03", "least_change_taken_as_resolved": "0.65 eV"}}, "failed": {"barrier for electrons": "an error in a change of 1.63 eV, against a bar of 0.50 and 1.60 for predicting no change"}}, "known_limit": "Against 12 measured cases on GaN and SiC, ten of this method's conduction edges were within about 0.8 eV, as often high as low. MgO's was about 3 eV too low, and that of an oxide of Al and Ti 1.5 eV too high. So a change in the barrier for electrons between insulators was no better than predicting none.", "caveats": ["By our own rule, a cell is partly crystallised if its cations' strongest Bragg peak is over half a perfect crystal's. Glassy ones have 0.15 to 0.4 of it, and some lie between.", "The hybrid's gaps of these glasses can miss those of real films by about 2 eV either way. Silica's is 9.9 eV against a measured 8.9 (Afanas'ev and Stesmans, 2000), and MgO's barriers on GaN are 2.3 eV for holes and 0.1 for electrons, against a measured 1.2 and 2.8 (Supardan and colleagues, 2019)."], "quench_ps": 13.8, "partly_crystallised": false, "strongest_bragg_peak_of_the_cations": 0.274, "barriers_ev": {"electrons": 0.435, "holes": 2.19}, "r2scan_gap_at_one_k_point_ev": 0.592, "largest_force_left_ev_angstrom": 0.057, "structure_from_learned_potential": {"lattice_angstrom": [[9.228, 5.328, 0.0], [-9.228, 5.328, 0.0], [0.0, 0.0, 48.676]], "sites_fractional": [["Si", 0.0022, 0.5013, 0.5636], ["Si", 0.1659, 0.8337, 0.5618], ["Si", 0.0012, 0.0015, 0.5606], ["Si", 0.1662, 0.3327, 0.5645], ["Si", 0.3379, 0.6719, 0.5645], ["Si", 0.3297, 0.1636, 0.5609], ["Si", 0.4962, 0.5007, 0.5644], ["Si", 0.6673, 0.8364, 0.5533], ["Si", 0.5032, 0.0065, 0.5651], ["Si", 0.6682, 0.3378, 0.5658], ["Si", 0.8321, 0.6734, 0.5638], ["Si", 0.836, 0.1701, 0.565], ["C", 0.1699, 0.6695, 0.5506], ["C", 0.3349, 0.9992, 0.5497], ["C", 0.166, 0.168, 0.5489], ["C", 0.3324, 0.5024, 0.5509], ["C", 0.5011, 0.8391, 0.5499], ["C", 0.499, 0.3341, 0.5514], ["C", 0.6636, 0.6663, 0.5494], ["C", 0.8358, 0.0035, 0.5496], ["C", 0.669, 0.171, 0.5514], ["C", 0.8335, 0.5045, 0.5513], ["C", 0.9999, 0.8344, 0.5492], ["C", 0.0006, 0.3336, 0.5505], ["Si", 0.167, 0.6666, 0.5116], ["Si", 0.334, 0.9999, 0.5111], ["Si", 0.1669, 0.1674, 0.5107], ["Si", 0.3324, 0.4999, 0.512], ["Si", 0.4989, 0.8342, 0.5106], ["Si", 0.4999, 0.3334, 0.5119], ["Si", 0.6658, 0.6652, 0.5104], ["Si", 0.8347, 0.0019, 0.5102], ["Si", 0.6673, 0.1684, 0.5123], ["Si", 0.8333, 0.5003, 0.5121], ["Si", 0.0003, 0.8329, 0.5108], ["Si", 0.9999, 0.3336, 0.5119], ["C", 0.1667, 0.5, 0.4984], ["C", 0.3333, 0.8333, 0.4984], ["C", 0.1667, 1.0, 0.4984], ["C", 0.3333, 0.3333, 0.4984], ["C", 0.5, 0.6667, 0.4984], ["C", 0.5, 0.1667, 0.4984], ["C", 0.6667, 0.5, 0.4984], ["C", 0.8333, 0.8333, 0.4984], ["C", 0.6667, 1.0, 0.4984], ["C", 0.8333, 0.3333, 0.4984], ["C", 0.0, 0.6667, 0.4984], ["C", 0.0, 0.1667, 0.4984], ["Si", 0.1667, 0.5, 0.4595], ["Si", 0.3333, 0.8333, 0.4595], ["Si", 0.1667, 1.0, 0.4595], ["Si", 0.3333, 0.3333, 0.4595], ["Si", 0.5, 0.6667, 0.4595], ["Si", 0.5, 0.1667, 0.4595], ["Si", 0.6667, 0.5, 0.4595], ["Si", 0.8333, 0.8333, 0.4595], ["Si", 0.6667, 1.0, 0.4595], ["Si", 0.8333, 0.3333, 0.4595], ["Si", 0.0, 0.6667, 0.4595], ["Si", 0.0, 0.1667, 0.4595], ["C", 0.1667, 0.6667, 0.4466], ["C", 0.3333, 0.0, 0.4466], ["C", 0.1667, 0.1667, 0.4466], ["C", 0.3333, 0.5, 0.4466], ["C", 0.5, 0.8333, 0.4466], ["C", 0.5, 0.3333, 0.4466], ["C", 0.6667, 0.6667, 0.4466], ["C", 0.8333, 0.0, 0.4466], ["C", 0.6667, 0.1667, 0.4466], ["C", 0.8333, 0.5, 0.4466], ["C", 0.0, 0.8333, 0.4466], ["C", 0.0, 0.3333, 0.4466], ["Si", 0.1667, 0.6667, 0.4078], ["Si", 0.3333, 0.0, 0.4078], ["Si", 0.1667, 0.1667, 0.4078], ["Si", 0.3333, 0.5, 0.4078], ["Si", 0.5, 0.8333, 0.4078], ["Si", 0.5, 0.3333, 0.4078], ["Si", 0.6667, 0.6667, 0.4078], ["Si", 0.8333, 0.0, 0.4078], ["Si", 0.6667, 0.1667, 0.4078], ["Si", 0.8333, 0.5, 0.4078], ["Si", 0.0, 0.8333, 0.4078], ["Si", 0.0, 0.3333, 0.4078], ["C", 1.0, 0.5, 0.395], ["C", 0.1667, 0.8333, 0.395], ["C", 0.0, 0.0, 0.395], ["C", 0.1667, 0.3333, 0.395], ["C", 0.3333, 0.6667, 0.395], ["C", 0.3333, 0.1667, 0.395], ["C", 0.5, 0.5, 0.395], ["C", 0.6667, 0.8333, 0.395], ["C", 0.5, 1.0, 0.395], ["C", 0.6667, 0.3333, 0.395], ["C", 0.8333, 0.6667, 0.395], ["C", 0.8333, 0.1667, 0.395], ["Si", 1.0, 0.5, 0.3561], ["Si", 0.1667, 0.8333, 0.3561], ["Si", 0.0, 0.0, 0.3561], ["Si", 0.1667, 0.3333, 0.3561], ["Si", 0.3333, 0.6667, 0.3561], ["Si", 0.3333, 0.1667, 0.3561], ["Si", 0.5, 0.5, 0.3561], ["Si", 0.6667, 0.8333, 0.3561], ["Si", 0.5, 1.0, 0.3561], ["Si", 0.6667, 0.3333, 0.3561], ["Si", 0.8333, 0.6667, 0.3561], ["Si", 0.8333, 0.1667, 0.3561], ["C", 0.1667, 0.6667, 0.3431], ["C", 0.3333, 0.0, 0.3431], ["C", 0.1667, 0.1667, 0.3431], ["C", 0.3333, 0.5, 0.3431], ["C", 0.5, 0.8333, 0.3431], ["C", 0.5, 0.3333, 0.3431], ["C", 0.6667, 0.6667, 0.3431], ["C", 0.8333, 0.0, 0.3431], ["C", 0.6667, 0.1667, 0.3431], ["C", 0.8333, 0.5, 0.3431], ["C", 0.0, 0.8333, 0.3431], ["C", 0.0, 0.3333, 0.3431], ["H", 0.1667, 0.6667, 0.3211], ["H", 0.3333, 0.0, 0.3211], ["H", 0.1667, 0.1667, 0.3211], ["H", 0.3333, 0.5, 0.3211], ["H", 0.5, 0.8333, 0.3211], ["H", 0.5, 0.3333, 0.3211], ["H", 0.6667, 0.6667, 0.3211], ["H", 0.8333, 0.0, 0.3211], ["H", 0.6667, 0.1667, 0.3211], ["H", 0.8333, 0.5, 0.3211], ["H", 0.0, 0.8333, 0.3211], ["H", 0.0, 0.3333, 0.3211], ["Si", 0.9982, 0.4978, 0.002], ["Si", 0.1668, 0.8346, 0.9986], ["Si", 0.0019, 0.9984, 0.9981], ["Si", 0.1663, 0.3315, 0.0011], ["Si", 0.3311, 0.6652, 0.0014], ["Si", 0.3399, 0.1741, 0.9978], ["Si", 0.4991, 0.5039, 0.0023], ["Si", 0.6643, 0.8342, 0.9964], ["Si", 0.4972, 0.0006, 0.9974], ["Si", 0.6689, 0.3322, 0.0024], ["Si", 0.8288, 0.6626, 0.9971], ["Si", 0.8318, 0.1652, 0.0007], ["C", 0.1651, 0.6662, 0.0127], ["C", 0.3332, 0.0032, 0.0118], ["C", 0.1687, 0.1665, 0.0121], ["C", 0.3307, 0.4991, 0.0145], ["C", 0.4985, 0.8334, 0.0118], ["C", 0.5035, 0.3372, 0.013], ["C", 0.6673, 0.67, 0.0119], ["C", 0.8331, 0.999, 0.0113], ["C", 0.6655, 0.1638, 0.0133], ["C", 0.8336, 0.5007, 0.0136], ["C", 0.9971, 0.83, 0.0116], ["C", 0.9993, 0.3311, 0.0134], ["Si", 0.1665, 0.6672, 0.0518], ["Si", 0.3331, 0.0007, 0.0508], ["Si", 0.1671, 0.1659, 0.0512], ["Si", 0.3329, 0.5, 0.0526], ["Si", 0.5002, 0.8337, 0.0509], ["Si", 0.5003, 0.3335, 0.0519], ["Si", 0.6676, 0.6683, 0.0511], ["Si", 0.833, 0.9993, 0.0509], ["Si", 0.666, 0.1653, 0.0519], ["Si", 0.8335, 0.501, 0.0521], ["Si", 0.9993, 0.8327, 0.0507], ["Si", 0.9998, 0.3325, 0.0522], ["C", 0.1667, 0.5, 0.0645], ["C", 0.3333, 0.8333, 0.0645], ["C", 0.1667, 1.0, 0.0645], ["C", 0.3333, 0.3333, 0.0645], ["C", 0.5, 0.6667, 0.0645], ["C", 0.5, 0.1667, 0.0645], ["C", 0.6667, 0.5, 0.0645], ["C", 0.8333, 0.8333, 0.0645], ["C", 0.6667, 1.0, 0.0645], ["C", 0.8333, 0.3333, 0.0645], ["C", 0.0, 0.6667, 0.0645], ["C", 0.0, 0.1667, 0.0645], ["Si", 0.1667, 0.5, 0.1035], ["Si", 0.3333, 0.8333, 0.1035], ["Si", 0.1667, 1.0, 0.1035], ["Si", 0.3333, 0.3333, 0.1035], ["Si", 0.5, 0.6667, 0.1035], ["Si", 0.5, 0.1667, 0.1035], ["Si", 0.6667, 0.5, 0.1035], ["Si", 0.8333, 0.8333, 0.1035], ["Si", 0.6667, 1.0, 0.1035], ["Si", 0.8333, 0.3333, 0.1035], ["Si", 0.0, 0.6667, 0.1035], ["Si", 0.0, 0.1667, 0.1035], ["C", 0.1667, 0.6667, 0.1164], ["C", 0.3333, 0.0, 0.1164], ["C", 0.1667, 0.1667, 0.1164], ["C", 0.3333, 0.5, 0.1164], ["C", 0.5, 0.8333, 0.1164], ["C", 0.5, 0.3333, 0.1164], ["C", 0.6667, 0.6667, 0.1164], ["C", 0.8333, 0.0, 0.1164], ["C", 0.6667, 0.1667, 0.1164], ["C", 0.8333, 0.5, 0.1164], ["C", 0.0, 0.8333, 0.1164], ["C", 0.0, 0.3333, 0.1164], ["Si", 0.1667, 0.6667, 0.1552], ["Si", 0.3333, 0.0, 0.1552], ["Si", 0.1667, 0.1667, 0.1552], ["Si", 0.3333, 0.5, 0.1552], ["Si", 0.5, 0.8333, 0.1552], ["Si", 0.5, 0.3333, 0.1552], ["Si", 0.6667, 0.6667, 0.1552], ["Si", 0.8333, 0.0, 0.1552], ["Si", 0.6667, 0.1667, 0.1552], ["Si", 0.8333, 0.5, 0.1552], ["Si", 0.0, 0.8333, 0.1552], ["Si", 0.0, 0.3333, 0.1552], ["C", 1.0, 0.5, 0.168], ["C", 0.1667, 0.8333, 0.168], ["C", 0.0, 0.0, 0.168], ["C", 0.1667, 0.3333, 0.168], ["C", 0.3333, 0.6667, 0.168], ["C", 0.3333, 0.1667, 0.168], ["C", 0.5, 0.5, 0.168], ["C", 0.6667, 0.8333, 0.168], ["C", 0.5, 1.0, 0.168], ["C", 0.6667, 0.3333, 0.168], ["C", 0.8333, 0.6667, 0.168], ["C", 0.8333, 0.1667, 0.168], ["Si", 1.0, 0.5, 0.2069], ["Si", 0.1667, 0.8333, 0.2069], ["Si", 0.0, 0.0, 0.2069], ["Si", 0.1667, 0.3333, 0.2069], ["Si", 0.3333, 0.6667, 0.2069], ["Si", 0.3333, 0.1667, 0.2069], ["Si", 0.5, 0.5, 0.2069], ["Si", 0.6667, 0.8333, 0.2069], ["Si", 0.5, 1.0, 0.2069], ["Si", 0.6667, 0.3333, 0.2069], ["Si", 0.8333, 0.6667, 0.2069], ["Si", 0.8333, 0.1667, 0.2069], ["C", 0.1667, 0.6667, 0.2199], ["C", 0.3333, 0.0, 0.2199], ["C", 0.1667, 0.1667, 0.2199], ["C", 0.3333, 0.5, 0.2199], ["C", 0.5, 0.8333, 0.2199], ["C", 0.5, 0.3333, 0.2199], ["C", 0.6667, 0.6667, 0.2199], ["C", 0.8333, 0.0, 0.2199], ["C", 0.6667, 0.1667, 0.2199], ["C", 0.8333, 0.5, 0.2199], ["C", 0.0, 0.8333, 0.2199], ["C", 0.0, 0.3333, 0.2199], ["H", 0.1667, 0.6667, 0.2418], ["H", 0.3333, 0.0, 0.2418], ["H", 0.1667, 0.1667, 0.2418], ["H", 0.3333, 0.5, 0.2418], ["H", 0.5, 0.8333, 0.2418], ["H", 0.5, 0.3333, 0.2418], ["H", 0.6667, 0.6667, 0.2418], ["H", 0.8333, 0.0, 0.2418], ["H", 0.6667, 0.1667, 0.2418], ["H", 0.8333, 0.5, 0.2418], ["H", 0.0, 0.8333, 0.2418], ["H", 0.0, 0.3333, 0.2418], ["O", 0.3639, 0.6973, 0.5972], ["Sr", 0.1827, 0.3965, 0.8043], ["O", 0.5008, 0.0048, 0.5981], ["Sr", 0.4129, 0.314, 0.6295], ["O", 0.9784, 0.0792, 0.7592], ["Sr", 0.2011, 0.5162, 0.6272], ["O", 0.3261, 0.6744, 0.8141], ["O", 0.2853, 0.3934, 0.6558], ["O", 0.9739, 0.6525, 0.8844], ["O", 0.3492, 0.5031, 0.9231], ["O", 0.9594, 0.8062, 0.7253], ["O", 0.153, 0.0109, 0.6395], ["Sr", 0.1732, 0.0055, 0.7447], ["O", 0.2386, 0.8246, 0.7537], ["O", 0.1573, 0.8515, 0.5963], ["O", 0.9555, 0.6656, 0.7919], ["Sr", 0.2005, 0.0219, 0.9363], ["Sr", 0.3378, 0.8806, 0.6379], ["O", 0.6648, 0.125, 0.8564], ["O", 0.703, 0.9858, 0.7751], ["O", 0.3201, 0.638, 0.967], ["Sr", 0.0285, 0.1809, 0.6394], ["O", 0.7241, 0.7644, 0.6652], ["O", 0.9496, 0.3802, 0.6576], ["O", 0.3828, 0.5499, 0.8538], ["Sr", 0.68, 0.2202, 0.8074], ["O", 0.1813, 0.3519, 0.9669], ["O", 0.1175, 0.669, 0.6551], ["Si", 0.1422, 0.7565, 0.8765], ["O", 0.1699, 0.8762, 0.8529], ["O", 0.7547, 0.9295, 0.8476], ["O", 0.5477, 0.5922, 0.7259], ["O", 0.8408, 0.1516, 0.5975], ["Sr", 0.8018, 0.1974, 0.6999], ["Si", 0.4482, 0.1613, 0.6947], ["Sr", 0.6213, 0.7506, 0.6172], ["O", 0.6879, 0.3275, 0.9684], ["O", 0.3634, 0.2041, 0.9649], ["Sr", 0.9986, 0.6165, 0.7435], ["O", 0.5189, 0.8337, 0.6571], ["Si", 0.6744, 0.8855, 0.673], ["Sr", 0.0018, 0.6548, 0.9351], ["O", 0.8213, 0.6968, 0.5962], ["O", 0.6614, 0.8401, 0.9632], ["O", 0.4986, 0.005, 0.9646], ["O", 0.0142, 0.5072, 0.5963], ["Sr", 0.2011, 0.8209, 0.8036], ["O", 0.3687, 0.3355, 0.7985], ["Sr", 0.8563, 0.0186, 0.9324], ["Sr", 0.7903, 0.3919, 0.8756], ["Sr", 0.003, 0.9748, 0.857], ["O", 0.8753, 0.5572, 0.6812], ["O", 0.8125, 0.6361, 0.9641], ["Sr", 0.7549, 0.815, 0.7403], ["Sr", 0.5302, 0.4443, 0.8405], ["O", 0.7291, 0.4263, 0.7737], ["O", 0.1993, 0.6479, 0.8633], ["Si", 0.8633, 0.1237, 0.7745], ["O", 0.3045, 0.9963, 0.6918], ["O", 0.0973, 0.5325, 0.7036], ["O", 0.0101, 0.0017, 0.965], ["O", 0.1699, 0.3208, 0.5973], ["Si", 0.652, 0.9701, 0.8656], ["O", 0.9783, 0.4728, 0.9677], ["O", 0.4382, 0.1626, 0.8237], ["O", 0.505, 0.5136, 0.5973], ["O", 0.2992, 0.1321, 0.5946], ["O", 0.0463, 0.2025, 0.7077], ["Sr", 0.2861, 0.4406, 0.703], ["O", 0.9186, 0.2188, 0.8015], ["Si", 0.0455, 0.2322, 0.7396], ["Sr", 0.4596, 0.8304, 0.9327], ["O", 0.1932, 0.0433, 0.7944], ["Si", 0.2981, 0.1763, 0.8138], ["Si", 0.1492, 0.9939, 0.6073], ["O", 0.2184, 0.2014, 0.8407], ["Sr", 0.5713, 0.4091, 0.9363], ["O", 0.6804, 0.6229, 0.7981], ["Si", 0.0138, 0.5314, 0.6759], ["Sr", 0.5002, 0.4024, 0.7566], ["Sr", 0.6886, 0.1708, 0.6301], ["Si", 0.7878, 0.5508, 0.7981], ["O", 0.2425, 0.844, 0.903], ["O", 0.8964, 0.2429, 0.7481], ["O", 0.7598, 0.4601, 0.8274], ["Sr", 0.4147, 0.0743, 0.8701], ["O", 0.8369, 0.1894, 0.9657], ["O", 0.6689, 0.3434, 0.5992], ["O", 0.4793, 0.8448, 0.8543], ["O", 0.5201, 0.3308, 0.8858], ["O", 0.5269, 0.2276, 0.6643], ["Sr", 0.6362, 0.5207, 0.6895], ["Si", 0.8311, 0.3322, 0.9549], ["Sr", 0.0309, 0.8428, 0.6797], ["O", 0.0752, 0.0875, 0.9], ["O", 0.6562, 0.9556, 0.8982], ["Sr", 0.4208, 0.8793, 0.7208], ["O", 0.0113, 0.0009, 0.5947], ["O", 0.4121, 0.2781, 0.7096], ["Sr", 0.6057, 0.7945, 0.8095], ["O", 0.1934, 0.3584, 0.7521], ["O", 0.1675, 0.8258, 0.9655], ["O", 0.4737, 0.5062, 0.9685], ["O", 0.5619, 0.1407, 0.7142], ["Si", 0.3465, 0.6767, 0.8476], ["Sr", 0.8713, 0.5523, 0.6249], ["Sr", 0.2575, 0.3304, 0.887], ["O", 0.8283, 0.3638, 0.923], ["O", 0.6687, 0.9185, 0.7053], ["O", 0.7888, 0.0421, 0.6587], ["Si", 0.3255, 0.4949, 0.9552]]}, "structure_after_r2scan": {"lattice_angstrom": [[9.228, 5.328, 0.0], [-9.228, 5.328, 0.0], [0.0, 0.0, 48.676]], "sites_fractional": [["Si", 0.0021, 0.4995, 0.564], ["Si", 0.1653, 0.831, 0.5616], ["Si", 0.0007, 0.9997, 0.5605], ["Si", 0.1665, 0.3314, 0.5641], ["Si", 0.3367, 0.6691, 0.5647], ["Si", 0.328, 0.1605, 0.5612], ["Si", 0.4955, 0.4994, 0.5645], ["Si", 0.6665, 0.8347, 0.5531], ["Si", 0.5017, 0.0034, 0.5655], ["Si", 0.6667, 0.335, 0.5658], ["Si", 0.8322, 0.6726, 0.5639], ["Si", 0.8345, 0.1677, 0.5649], ["C", 0.1691, 0.6672, 0.5507], ["C", 0.3342, 0.9973, 0.5498], ["C", 0.1656, 0.1664, 0.5489], ["C", 0.3321, 0.5008, 0.5508], ["C", 0.5003, 0.8368, 0.5502], ["C", 0.4977, 0.332, 0.5518], ["C", 0.6634, 0.6651, 0.5495], ["C", 0.8349, 0.0017, 0.5496], ["C", 0.6676, 0.1686, 0.5517], ["C", 0.833, 0.5029, 0.5517], ["C", 0.9997, 0.833, 0.5491], ["C", 0.9998, 0.3319, 0.5507], ["Si", 0.1669, 0.6661, 0.5117], ["Si", 0.3341, 0.9997, 0.5113], ["Si", 0.1669, 0.1671, 0.5108], ["Si", 0.3323, 0.4996, 0.512], ["Si", 0.4988, 0.8339, 0.5106], ["Si", 0.4993, 0.3328, 0.5121], ["Si", 0.6656, 0.665, 0.5103], ["Si", 0.8346, 0.0016, 0.5101], ["Si", 0.667, 0.1679, 0.5124], ["Si", 0.8335, 0.5002, 0.5124], ["Si", 0.0003, 0.8326, 0.5108], ["Si", 0.9997, 0.3334, 0.512], ["C", 0.1667, 0.5, 0.4984], ["C", 0.3333, 0.8333, 0.4984], ["C", 0.1667, 1.0, 0.4984], ["C", 0.3333, 0.3333, 0.4984], ["C", 0.5, 0.6667, 0.4984], ["C", 0.5, 0.1667, 0.4984], ["C", 0.6667, 0.5, 0.4984], ["C", 0.8333, 0.8333, 0.4984], ["C", 0.6667, 1.0, 0.4984], ["C", 0.8333, 0.3333, 0.4984], ["C", 0.0, 0.6667, 0.4984], ["C", 0.0, 0.1667, 0.4984], ["Si", 0.1667, 0.5, 0.4595], ["Si", 0.3333, 0.8333, 0.4595], ["Si", 0.1667, 1.0, 0.4595], ["Si", 0.3333, 0.3333, 0.4595], ["Si", 0.5, 0.6667, 0.4595], ["Si", 0.5, 0.1667, 0.4595], ["Si", 0.6667, 0.5, 0.4595], ["Si", 0.8333, 0.8333, 0.4595], ["Si", 0.6667, 1.0, 0.4595], ["Si", 0.8333, 0.3333, 0.4595], ["Si", 0.0, 0.6667, 0.4595], ["Si", 0.0, 0.1667, 0.4595], ["C", 0.1667, 0.6667, 0.4466], ["C", 0.3333, 0.0, 0.4466], ["C", 0.1667, 0.1667, 0.4466], ["C", 0.3333, 0.5, 0.4466], ["C", 0.5, 0.8333, 0.4466], ["C", 0.5, 0.3333, 0.4466], ["C", 0.6667, 0.6667, 0.4466], ["C", 0.8333, 0.0, 0.4466], ["C", 0.6667, 0.1667, 0.4466], ["C", 0.8333, 0.5, 0.4466], ["C", 0.0, 0.8333, 0.4466], ["C", 0.0, 0.3333, 0.4466], ["Si", 0.1667, 0.6667, 0.4078], ["Si", 0.3333, 0.0, 0.4078], ["Si", 0.1667, 0.1667, 0.4078], ["Si", 0.3333, 0.5, 0.4078], ["Si", 0.5, 0.8333, 0.4078], ["Si", 0.5, 0.3333, 0.4078], ["Si", 0.6667, 0.6667, 0.4078], ["Si", 0.8333, 0.0, 0.4078], ["Si", 0.6667, 0.1667, 0.4078], ["Si", 0.8333, 0.5, 0.4078], ["Si", 0.0, 0.8333, 0.4078], ["Si", 0.0, 0.3333, 0.4078], ["C", 1.0, 0.5, 0.395], ["C", 0.1667, 0.8333, 0.395], ["C", 0.0, 0.0, 0.395], ["C", 0.1667, 0.3333, 0.395], ["C", 0.3333, 0.6667, 0.395], ["C", 0.3333, 0.1667, 0.395], ["C", 0.5, 0.5, 0.395], ["C", 0.6667, 0.8333, 0.395], ["C", 0.5, 1.0, 0.395], ["C", 0.6667, 0.3333, 0.395], ["C", 0.8333, 0.6667, 0.395], ["C", 0.8333, 0.1667, 0.395], ["Si", 1.0, 0.5, 0.3561], ["Si", 0.1667, 0.8333, 0.3561], ["Si", 0.0, 0.0, 0.3561], ["Si", 0.1667, 0.3333, 0.3561], ["Si", 0.3333, 0.6667, 0.3561], ["Si", 0.3333, 0.1667, 0.3561], ["Si", 0.5, 0.5, 0.3561], ["Si", 0.6667, 0.8333, 0.3561], ["Si", 0.5, 1.0, 0.3561], ["Si", 0.6667, 0.3333, 0.3561], ["Si", 0.8333, 0.6667, 0.3561], ["Si", 0.8333, 0.1667, 0.3561], ["C", 0.1667, 0.6667, 0.3431], ["C", 0.3333, 0.0, 0.3431], ["C", 0.1667, 0.1667, 0.3431], ["C", 0.3333, 0.5, 0.3431], ["C", 0.5, 0.8333, 0.3431], ["C", 0.5, 0.3333, 0.3431], ["C", 0.6667, 0.6667, 0.3431], ["C", 0.8333, 0.0, 0.3431], ["C", 0.6667, 0.1667, 0.3431], ["C", 0.8333, 0.5, 0.3431], ["C", 0.0, 0.8333, 0.3431], ["C", 0.0, 0.3333, 0.3431], ["H", 0.1667, 0.6667, 0.3211], ["H", 0.3333, 0.0, 0.3211], ["H", 0.1667, 0.1667, 0.3211], ["H", 0.3333, 0.5, 0.3211], ["H", 0.5, 0.8333, 0.3211], ["H", 0.5, 0.3333, 0.3211], ["H", 0.6667, 0.6667, 0.3211], ["H", 0.8333, 0.0, 0.3211], ["H", 0.6667, 0.1667, 0.3211], ["H", 0.8333, 0.5, 0.3211], ["H", 0.0, 0.8333, 0.3211], ["H", 0.0, 0.3333, 0.3211], ["Si", 0.9984, 0.4971, 0.0023], ["Si", 0.1664, 0.833, 0.9989], ["Si", 0.0024, 0.998, 0.9985], ["Si", 0.166, 0.3307, 0.0016], ["Si", 0.3311, 0.6636, 0.0014], ["Si", 0.3394, 0.1728, 0.9983], ["Si", 0.4991, 0.5028, 0.0023], ["Si", 0.6647, 0.8339, 0.9969], ["Si", 0.4969, 0.0001, 0.9978], ["Si", 0.6696, 0.3316, 0.0025], ["Si", 0.8293, 0.6622, 0.9975], ["Si", 0.8323, 0.1648, 0.0012], ["C", 0.1655, 0.6653, 0.0127], ["C", 0.3326, 0.0019, 0.0119], ["C", 0.1685, 0.1659, 0.0124], ["C", 0.3311, 0.4984, 0.0146], ["C", 0.4982, 0.8326, 0.0117], ["C", 0.504, 0.3366, 0.0129], ["C", 0.6672, 0.6691, 0.0119], ["C", 0.8337, 0.9987, 0.0115], ["C", 0.6654, 0.163, 0.0134], ["C", 0.8338, 0.5002, 0.0137], ["C", 0.9975, 0.8296, 0.0118], ["C", 0.9996, 0.3308, 0.0137], ["Si", 0.1665, 0.6669, 0.0518], ["Si", 0.3329, 0.0004, 0.0508], ["Si", 0.167, 0.1658, 0.0513], ["Si", 0.333, 0.4999, 0.0526], ["Si", 0.4999, 0.8334, 0.0509], ["Si", 0.5006, 0.3336, 0.0519], ["Si", 0.6675, 0.668, 0.0511], ["Si", 0.8331, 0.9993, 0.051], ["Si", 0.6659, 0.1651, 0.0519], ["Si", 0.8335, 0.5009, 0.052], ["Si", 0.9992, 0.8325, 0.0508], ["Si", 0.9998, 0.3324, 0.0523], ["C", 0.1667, 0.5, 0.0645], ["C", 0.3333, 0.8333, 0.0645], ["C", 0.1667, 1.0, 0.0645], ["C", 0.3333, 0.3333, 0.0645], ["C", 0.5, 0.6667, 0.0645], ["C", 0.5, 0.1667, 0.0645], ["C", 0.6667, 0.5, 0.0645], ["C", 0.8333, 0.8333, 0.0645], ["C", 0.6667, 1.0, 0.0645], ["C", 0.8333, 0.3333, 0.0645], ["C", 0.0, 0.6667, 0.0645], ["C", 0.0, 0.1667, 0.0645], ["Si", 0.1667, 0.5, 0.1035], ["Si", 0.3333, 0.8333, 0.1035], ["Si", 0.1667, 1.0, 0.1035], ["Si", 0.3333, 0.3333, 0.1035], ["Si", 0.5, 0.6667, 0.1035], ["Si", 0.5, 0.1667, 0.1035], ["Si", 0.6667, 0.5, 0.1035], ["Si", 0.8333, 0.8333, 0.1035], ["Si", 0.6667, 1.0, 0.1035], ["Si", 0.8333, 0.3333, 0.1035], ["Si", 0.0, 0.6667, 0.1035], ["Si", 0.0, 0.1667, 0.1035], ["C", 0.1667, 0.6667, 0.1164], ["C", 0.3333, 0.0, 0.1164], ["C", 0.1667, 0.1667, 0.1164], ["C", 0.3333, 0.5, 0.1164], ["C", 0.5, 0.8333, 0.1164], ["C", 0.5, 0.3333, 0.1164], ["C", 0.6667, 0.6667, 0.1164], ["C", 0.8333, 0.0, 0.1164], ["C", 0.6667, 0.1667, 0.1164], ["C", 0.8333, 0.5, 0.1164], ["C", 0.0, 0.8333, 0.1164], ["C", 0.0, 0.3333, 0.1164], ["Si", 0.1667, 0.6667, 0.1552], ["Si", 0.3333, 0.0, 0.1552], ["Si", 0.1667, 0.1667, 0.1552], ["Si", 0.3333, 0.5, 0.1552], ["Si", 0.5, 0.8333, 0.1552], ["Si", 0.5, 0.3333, 0.1552], ["Si", 0.6667, 0.6667, 0.1552], ["Si", 0.8333, 0.0, 0.1552], ["Si", 0.6667, 0.1667, 0.1552], ["Si", 0.8333, 0.5, 0.1552], ["Si", 0.0, 0.8333, 0.1552], ["Si", 0.0, 0.3333, 0.1552], ["C", 1.0, 0.5, 0.168], ["C", 0.1667, 0.8333, 0.168], ["C", 0.0, 0.0, 0.168], ["C", 0.1667, 0.3333, 0.168], ["C", 0.3333, 0.6667, 0.168], ["C", 0.3333, 0.1667, 0.168], ["C", 0.5, 0.5, 0.168], ["C", 0.6667, 0.8333, 0.168], ["C", 0.5, 1.0, 0.168], ["C", 0.6667, 0.3333, 0.168], ["C", 0.8333, 0.6667, 0.168], ["C", 0.8333, 0.1667, 0.168], ["Si", 1.0, 0.5, 0.2069], ["Si", 0.1667, 0.8333, 0.2069], ["Si", 0.0, 0.0, 0.2069], ["Si", 0.1667, 0.3333, 0.2069], ["Si", 0.3333, 0.6667, 0.2069], ["Si", 0.3333, 0.1667, 0.2069], ["Si", 0.5, 0.5, 0.2069], ["Si", 0.6667, 0.8333, 0.2069], ["Si", 0.5, 1.0, 0.2069], ["Si", 0.6667, 0.3333, 0.2069], ["Si", 0.8333, 0.6667, 0.2069], ["Si", 0.8333, 0.1667, 0.2069], ["C", 0.1667, 0.6667, 0.2199], ["C", 0.3333, 0.0, 0.2199], ["C", 0.1667, 0.1667, 0.2199], ["C", 0.3333, 0.5, 0.2199], ["C", 0.5, 0.8333, 0.2199], ["C", 0.5, 0.3333, 0.2199], ["C", 0.6667, 0.6667, 0.2199], ["C", 0.8333, 0.0, 0.2199], ["C", 0.6667, 0.1667, 0.2199], ["C", 0.8333, 0.5, 0.2199], ["C", 0.0, 0.8333, 0.2199], ["C", 0.0, 0.3333, 0.2199], ["H", 0.1667, 0.6667, 0.2418], ["H", 0.3333, 0.0, 0.2418], ["H", 0.1667, 0.1667, 0.2418], ["H", 0.3333, 0.5, 0.2418], ["H", 0.5, 0.8333, 0.2418], ["H", 0.5, 0.3333, 0.2418], ["H", 0.6667, 0.6667, 0.2418], ["H", 0.8333, 0.0, 0.2418], ["H", 0.6667, 0.1667, 0.2418], ["H", 0.8333, 0.5, 0.2418], ["H", 0.0, 0.8333, 0.2418], ["H", 0.0, 0.3333, 0.2418], ["O", 0.3615, 0.6914, 0.5976], ["Sr", 0.1838, 0.3857, 0.8062], ["O", 0.498, 0.9978, 0.5987], ["Sr", 0.4031, 0.3114, 0.6283], ["O", 0.981, 0.0567, 0.7662], ["Sr", 0.1993, 0.5095, 0.6277], ["O", 0.3191, 0.6678, 0.8155], ["O", 0.2631, 0.369, 0.6566], ["O", 0.972, 0.6494, 0.8841], ["O", 0.3436, 0.4915, 0.923], ["O", 0.955, 0.7874, 0.7246], ["O", 0.144, 0.9946, 0.6396], ["Sr", 0.1854, 0.9924, 0.739], ["O", 0.2405, 0.8041, 0.7496], ["O", 0.1545, 0.8438, 0.5963], ["O", 0.9662, 0.6545, 0.791], ["Sr", 0.2019, 0.0194, 0.937], ["Sr", 0.33, 0.8704, 0.639], ["O", 0.6665, 0.1131, 0.8569], ["O", 0.7007, 0.9712, 0.7786], ["O", 0.3199, 0.634, 0.9669], ["Sr", 0.0134, 0.1664, 0.6348], ["O", 0.7152, 0.742, 0.6643], ["O", 0.9311, 0.3584, 0.6553], ["O", 0.3819, 0.5404, 0.8536], ["Sr", 0.6804, 0.2129, 0.8082], ["O", 0.1802, 0.3493, 0.9674], ["O", 0.1139, 0.6485, 0.6579], ["Si", 0.1416, 0.7482, 0.876], ["O", 0.1746, 0.8629, 0.8511], ["O", 0.7497, 0.9095, 0.8495], ["O", 0.5397, 0.568, 0.7264], ["O", 0.837, 0.1464, 0.5976], ["Sr", 0.8208, 0.178, 0.7006], ["Si", 0.4486, 0.1423, 0.6918], ["Sr", 0.6228, 0.7524, 0.6164], ["O", 0.6909, 0.327, 0.9684], ["O", 0.3626, 0.2016, 0.9653], ["Sr", 0.9963, 0.5994, 0.7428], ["O", 0.5055, 0.8115, 0.6609], ["Si", 0.6691, 0.8642, 0.6734], ["Sr", 0.0024, 0.6533, 0.9352], ["O", 0.8208, 0.6956, 0.5964], ["O", 0.6622, 0.842, 0.9637], ["O", 0.4978, 0.006, 0.965], ["O", 0.0143, 0.5043, 0.5968], ["Sr", 0.2129, 0.8212, 0.8001], ["O", 0.3897, 0.3542, 0.8019], ["Sr", 0.856, 0.0151, 0.9332], ["Sr", 0.7956, 0.3839, 0.8758], ["Sr", 0.001, 0.9586, 0.8573], ["O", 0.8622, 0.5396, 0.6796], ["O", 0.815, 0.637, 0.9644], ["Sr", 0.7519, 0.7899, 0.7425], ["Sr", 0.5487, 0.4498, 0.8421], ["O", 0.7278, 0.42, 0.7741], ["O", 0.1978, 0.6331, 0.866], ["Si", 0.8628, 0.1052, 0.7783], ["O", 0.3055, 0.9769, 0.689], ["O", 0.0543, 0.4728, 0.7036], ["O", 0.0117, 0.0015, 0.9654], ["O", 0.1728, 0.3198, 0.597], ["Si", 0.6502, 0.9576, 0.8666], ["O", 0.9788, 0.472, 0.9679], ["O", 0.4522, 0.1767, 0.8272], ["O", 0.5056, 0.5149, 0.5976], ["O", 0.2948, 0.1245, 0.5949], ["O", 0.0517, 0.1563, 0.7132], ["Sr", 0.2702, 0.4053, 0.7039], ["O", 0.9153, 0.2086, 0.8044], ["Si", 0.0481, 0.2, 0.7443], ["Sr", 0.4599, 0.8301, 0.934], ["O", 0.2647, 0.0734, 0.7865], ["Si", 0.318, 0.1843, 0.8122], ["Si", 0.1456, 0.9848, 0.6074], ["O", 0.1998, 0.1739, 0.8353], ["Sr", 0.5687, 0.4023, 0.9369], ["O", 0.7014, 0.629, 0.8], ["Si", 0.9945, 0.5034, 0.6753], ["Sr", 0.4885, 0.3752, 0.757], ["Sr", 0.6827, 0.1661, 0.6307], ["Si", 0.7976, 0.5461, 0.7982], ["O", 0.2392, 0.8401, 0.9026], ["O", 0.9002, 0.2159, 0.7504], ["O", 0.7723, 0.4556, 0.8276], ["Sr", 0.4168, 0.0642, 0.871], ["O", 0.8382, 0.1881, 0.9661], ["O", 0.6655, 0.3383, 0.5993], ["O", 0.4764, 0.8334, 0.8558], ["O", 0.5196, 0.3234, 0.8868], ["O", 0.5134, 0.2209, 0.6617], ["Sr", 0.6223, 0.4973, 0.6888], ["Si", 0.8336, 0.3306, 0.955], ["Sr", 0.0059, 0.8202, 0.6782], ["O", 0.0798, 0.0812, 0.8993], ["O", 0.6544, 0.9477, 0.8993], ["Sr", 0.424, 0.8564, 0.7156], ["O", 0.0101, 0.997, 0.5948], ["O", 0.4103, 0.2476, 0.7105], ["Sr", 0.6003, 0.7769, 0.8113], ["O", 0.196, 0.3341, 0.755], ["O", 0.167, 0.823, 0.9658], ["O", 0.4729, 0.5037, 0.9685], ["O", 0.5724, 0.1193, 0.707], ["Si", 0.3424, 0.6665, 0.8487], ["Sr", 0.8621, 0.542, 0.6241], ["Sr", 0.2627, 0.3223, 0.8864], ["O", 0.833, 0.3596, 0.923], ["O", 0.6793, 0.8989, 0.706], ["O", 0.779, 0.0177, 0.6575], ["Si", 0.3236, 0.4897, 0.9552]]}, "definitions": "The barrier for holes is the channel's valence edge less the insulator's, and that for electrons is the insulator's conduction edge less the channel's. By our own rule, the glass's valence edge passes over one filled level for every 20 anions, which in oxides usually puts it 0.2 to 0.7 eV under the highest, and with nitrogen can put it further. Its conduction edge passes over up to as many empty levels that are spread over fewer than ten atoms.", "run_times": ["r²SCAN and HSE06 on the channel's crystal (8 atoms): 8 s on 16 vCPUs (Intel Xeon).", "melt, quench and vibrations of the glass with PET-MAD, 6 runs (106 atoms): 1,825 to 1,887 s each on 4 vCPUs (AMD EPYC).", "r²SCAN relaxation of the glass in the DFT code, 6 runs (106 atoms): 138 to 912 s each on 16 vCPUs (AMD EPYC, Intel Xeon).", "levels of the glass in the DFT code, once with HSE06 and twice with dielectric-dependent PBE0, 6 runs (106 atoms): 237 to 476 s each on 16 vCPUs (AMD EPYC, Intel Xeon).", "melt and quench of the insulator on the channel with PET-MAD, 10 runs (279 atoms): 825 to 1,529 s each on 16 vCPUs (AMD EPYC, Intel Xeon).", "r²SCAN relaxation of the stack in the DFT code, 10 runs (375 atoms): 237 to 574 s each on 16 vCPUs (Intel Xeon)."]}